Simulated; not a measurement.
{"formula": "CaCo4Si6", "space_group": "I-42m", "property": "optical response and colour of a metal", "method": {"name": "r²SCAN", "program": "dft", "known_error": "In our tests on 21 metals, its reflectance near 633 nm missed the measured one by 4 percentage points in the median, but by 19 to 28 in copper, TiN and AuAl₂, and in an earlier test by 38 in VN."}, "notes": ["The spectrum is that of independent particles, without local fields or spin–orbit coupling. The free electrons' damping isn't calculated, but taken as 0.1 eV. The transitions between bands are smeared by 0.1 eV, and their lifetimes, which would smooth peaks and dips, are left out.", "A reflectance is a flat surface's at normal incidence, and the colour is that of its mirror reflection in daylight. They and ε are means over polarisations. The film is free-standing and has that mean ε, and the sunlight is AM1.5G. The sphere is far smaller than the wavelength, and a value for a range is a mean over photon energy.", "The lowest plasmon is taken as the first energy at which ε₁ rises through zero with an ε₂ under 2, or under 5 if that zero is sharp. The strongest peak of energy loss can lie far higher. Over 8 eV ε₁ often grazes zero, so the plasmon can be many eV wide, and another zero could have counted. Its energy hasn't been tested against measurement.", "The remaining notes are on the crystal's structure and ground state.", "r²SCAN puts the magnetic metals Cr, Fe and Co too low in energy beside many of their compounds, so one that has been made can seem unstable, most of all where that element is among its competing phases."], "values": {"unscreened_plasma_energy_of_free_electrons_eV": 2.72, "least_unscreened_plasma_energy_over_polarisations_eV": 1.69, "polarisation_of_plasmon_and_onset": "across c", "lowest_plasmon_eV": 19.39, "interband_onset_eV": null, "reflectance_percent": {"450 nm": 49, "550 nm": 47, "633 nm": 46, "650 nm": 46}, "permittivity_at_633_nm": {"ε1": 18, "ε2": 15}, "interband_ε2": {"0.5 eV": 31, "0.75 eV": 15, "1 eV": 5.7, "1.25 eV": 5.5, "1.5 eV": 9.5, "2 eV": 16, "3 eV": 20, "5 eV": 12}, "colour_CIELAB": {"L*": 74, "a*": 1, "b*": -3, "C*": 3}, "sunlight_absorbed_by_an_opaque_piece_percent": 55, "daylight_through_a_10_nm_film_percent": 23, "width_of_hyperbolic_range_eV": 0.0, "absorption_of_a_small_sphere_in_water_um2_per_um3": {"400 to 700 nm": 7.8, "700 to 1350 nm": 3.5}, "mean_interband_ε2_from_800_to_2500_nm": 11}, "structure": {"cell": {"a": 6.018, "c": 8.237}, "sites": [["Ca", "2a", 0, 0, 0], ["Co", "8i", 0.1705, 0.1705, 0.4122], ["Si", "4c", 0, 0.5, 0], ["Si", "8i", 0.1814, 0.1814, 0.6948]], "relaxed_in": "r²SCAN", "starting_structure": "a calculated one from the Open Quantum Materials Database"}, "ground_state": {"method": "r²SCAN", "program": "dft", "energy_above_hull_meV_per_atom": 92, "magnetic_order": "none"}, "notes_on_the_results": {"notes": ["The free electrons' plasma energy is 2.72 eV (3.1 across c and 1.7 along c). The plasmon is given for light polarised across c, where the crystal conducts best. That polarisation's ε₁ first rises through zero at 0.92 eV, but with an ε₂ of 9.1 that is too damped to count as a plasmon. The lowest zero that is sharp, or has little loss, is the plasmon at 19.39 eV.", "Up to 8 eV, the mean ε₂ of the transitions between bands has local peaks of 32 at 0.5 eV and 21 at 2.8 eV. For light polarised across c, the ε₂ of the transitions between bands is already over 1 at 0.3 eV, the lowest energy that is looked at, so no onset is given. A clear window, in which it stays under 1 just above the plasmon, is looked for only where the plasmon lies under 5 eV.", "At 633 nm, depending on the polarisation, it reflects 44% across c and 49% along c, a contrast of 5 points.", "Between 0.5 and 5 eV, a small sphere of it in water absorbs with its most prominent peak at 0.88 eV, where its cross-section for each volume is 7.6 μm² per μm³ and ε is −1.9 + 9.9i for the polarisation that absorbs most. By 5 eV that cross-section has risen further, to 43. The sphere's plasmon needs ε₁ near −3.5 and a small ε₂.", "From 0.3 eV, the lowest energy that is looked at, to 0.91 eV, ε₁ is negative for one polarisation and positive for another, and that is the widest of several such stretches. But to count as hyperbolic it has to be larger in size than ε₂ in both, and no such range is 0.05 eV wide. Within that stretch it comes nearest at 0.34 eV, where ε is −39 + 55i across c and 14 + 19i along c."]}, "run_times": {"this_property": ["r²SCAN single point with independent-particle optics (11 atoms, 384 k-points, 192-point k-mesh for the optics, 125 bands, k·p interpolation between the k-points): 66 s on 4 vCPUs (AMD EPYC)."]}}